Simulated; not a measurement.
{"series": "OH on the dangling bonds in a stack of SiO₂ on relaxed Si₀.₅Ge₀.₅(001)", "what_changes": "the site", "about": "These values are gathered from the members' own records, and the series may have further members that aren't given here. A pair of members is compared in the methods that have both. The methods disagree on it if two put it in opposite orders, each by more than any stated margin, and it's otherwise too close to tell if one is within that margin. Signs are counted likewise. A percentage is null where the mean size is within the margin. Agreement between methods doesn't show that they're right.", "quantities": [{"quantity": "the binding energy against the free atoms or radicals, in eV, with the Fermi level at mid-gap in Si₀.₅Ge₀.₅", "methods_and_checks": ["Plane-wave PAW DFT, with waves that fade out about a cutoff of 510 eV and end at 561, the one k-point (¼, ¼, ¼) and 0.01 eV of Gaussian smearing. The meta-GGA r²SCAN and the screened hybrid HSE06 each relaxed all the atoms, at a fixed lattice. The learned potential PET-MAD proposed the forms. Each defect is in its lowest held charge, and a group such as OH is whole unless a note says otherwise. A layer's band edges are calculated apart, in the same functional on a k-mesh, and lined up by the potential at its inner atoms. They are the bulk material's, and lack a thin layer's confinement, though a monolayer's are those of the lone sheet. A crystal's have r²SCAN's shift from spin–orbit coupling, which nothing else has, and a glass's lie in the tails of its bands. Against 10 measured activation energies of H₂'s reaction with dangling bonds and of the H's loss, with zero-point terms, HSE06 was 0.35 eV off on average (16% of their size). That missed our marks, but beat predicting no change between like cases. The others' mean misses were: HISS 0.36 eV (17%), r²SCAN 0.39 eV (18%). At the Si and Ge of a channel, its barriers counted from H₂ in the gas were on average 0.33 eV too low (21%), and its energies to free an H atom 0.48 eV too high (18%). Some of the measured barriers count from H₂ dissolved in the oxide, which could move that first error by 0.1 eV (6%) either way. Those are all in Si, SiGe, SiC or SiO₂, and no other material's, passivant's or step's energy was checked. r²SCAN's anharmonic X–H stretches were on average 2.6% from 12 measured ones, some of them on free surfaces. That failed our check, as it did no better between like cases than predicting no change. Against 10 measured levels of dangling bonds at Si and SiC under SiO₂, HSE06 was 0.58 eV off on average (28% of the gap). That failed our check, as it did no better between like cases than predicting no change. On Si its +1/0 levels were on average 0.31 eV too low (28%), and its 0/−1 levels 0.13 eV too high (12%). On SiC those of a C adatom over a second-layer C, which may not be the measured centre, were 2.01 eV too high (62%). Against 46 measured levels of main-group defects in bulk crystals, placed in the middle of such stacks' channels, HSE06 gave a value for 43, and was 0.13 eV off on average (7% of the gap). That missed our marks, but beat predicting no change between like cases. Against 24 measured levels of transition metals placed likewise, HSE06 was 0.18 eV off on average (13% of the gap). That passed our check. Against 9 measured levels in insulators, which are less surely assigned, HSE06 gave a value for 7, and was 0.54 eV off on average (8% of the insulator's calculated gap), mostly too low. That missed our marks, but beat predicting no change between like cases. Against 36 measured valence offsets at insulators, HSE06 was 0.73 eV off on average (36% of their size), mostly too low. That missed our marks, but beat predicting no change between like cases. HSE06's isotropic hyperfine couplings were a median of 22% from 9 measured ones. That missed our marks, but beat predicting no change between like cases. For SiO₂ on relaxed Si₀.₅Ge₀.₅(001), the HSE06 barrier for electrons from Si₀.₅Ge₀.₅ into amorphous SiO₂, as a mean over its interfaces, is 0.82 eV (27%) under one laboratory's measurement. "], "members": [{"member": "a dangling bond on Ge, backed by two Si and one Ge, at H106, 0.9 Å into the Si₀.₅Ge₀.₅ from interface 1, relaxed Si₀.₅Ge₀.₅(001) under SiO₂", "note": "At mid-gap HSE06 has the charge −1 when bare, and 0 with the passivant. The stack was built round an H atom at this site, so a larger passivant may have less room than one that was there as the insulator grew. In HSE06 the passivant isn't only a cap, as it also bonds to other atoms: in charge +2 and +1, Si97. Such a charge's energies aren't those of one bond. With the passivant: In r²SCAN the search found a lower electronic state for charge +2, whose energy is given without a relaxation of its own. With the passivant: In HSE06's charge +2 and +1 the defect's rebonding has left Ge100 short of a bond, about 5 Å away and 1.3 Å into the Si₀.₅Ge₀.₅ from interface 1, relaxed Si₀.₅Ge₀.₅(001) under SiO₂. In charge +1 an unpaired electron is centred there. A carrier on such an atom counts as staying at the defect, but the place given and the model of the images don't follow it there. ", "HSE06": 3.71, "HISS": 3.93, "r²SCAN": 3.78}, {"member": "a dangling bond on Ge, backed by two Si and one Ge, at H107, 1.4 Å into the Si₀.₅Ge₀.₅ from interface 1, relaxed Si₀.₅Ge₀.₅(001) under SiO₂", "note": "The stack was built round an H atom at this site, so a larger passivant may have less room than one that was there as the insulator grew.", "HSE06": 3.41, "HISS": 3.49, "r²SCAN": 3.54}, {"member": "a dangling bond on Ge, backed by two Si and one Ge, at H109, 0.5 Å into the Si₀.₅Ge₀.₅ from interface 2, relaxed Si₀.₅Ge₀.₅(001) under SiO₂", "note": "At mid-gap HSE06 has the charge −1 when bare, and 0 with the passivant. The stack was built round an H atom at this site, so a larger passivant may have less room than one that was there as the insulator grew. In HSE06's charge −1 the passivant has left the defect's own atoms, and bonds to Si4. In HSE06's charge −2 the passivant has left the defect's own atoms, and bonds to Si4. With the passivant: In HSE06's charge −1 and −2 every held start rebonded, so that the defect left the site at which it was made, or spread into the glass. A level to a charge that stayed includes that rearrangement, which needn't be undone when the carrier returns. With the passivant: In HSE06's charge −1 and −2 the defect's rebonding has left Ge5 short of a bond, about 5 Å away and 0.5 Å into the Si₀.₅Ge₀.₅ from interface 2, relaxed Si₀.₅Ge₀.₅(001) under SiO₂. A carrier on such an atom counts as staying at the defect, but the place given and the model of the images don't follow it there. ", "HSE06": 3.4, "HISS": 3.63, "r²SCAN": 3.45}], "agreement": {"margin": 0.05, "all methods": {"on_each_member's_sign": {"agree": 3, "disagree": 0}, "on_each_pair's_order": {"agree": 2, "disagree": 1}}, "HISS against HSE06": {"on_each_member's_sign": {"agree": 3, "disagree": 0}, "on_each_pair's_order": {"agree": 2, "disagree": 0, "too_close_to_tell": 1}, "mean_difference": 0.177, "mean_absolute_difference_as_percent_of_the_mean_size": 5.0, "mean_absolute_difference_in_changes_between_members_as_percent_of_their_mean_size": 48.4}, "r²SCAN against HSE06": {"on_each_member's_sign": {"agree": 3, "disagree": 0}, "on_each_pair's_order": {"agree": 2, "disagree": 0, "too_close_to_tell": 1}, "mean_difference": 0.0833, "mean_absolute_difference_as_percent_of_the_mean_size": 2.4, "mean_absolute_difference_in_changes_between_members_as_percent_of_their_mean_size": 25.8}}}, {"quantity": "the energy that passivation takes up, in eV, with atoms exchanged with their elements and the Fermi level at mid-gap in Si₀.₅Ge₀.₅", "methods_and_checks": ["Plane-wave PAW DFT, with waves that fade out about a cutoff of 510 eV and end at 561, the one k-point (¼, ¼, ¼) and 0.01 eV of Gaussian smearing. The meta-GGA r²SCAN and the screened hybrid HSE06 each relaxed all the atoms, at a fixed lattice. The learned potential PET-MAD proposed the forms. Each defect is in its lowest held charge, and a group such as OH is whole unless a note says otherwise. A layer's band edges are calculated apart, in the same functional on a k-mesh, and lined up by the potential at its inner atoms. They are the bulk material's, and lack a thin layer's confinement, though a monolayer's are those of the lone sheet. A crystal's have r²SCAN's shift from spin–orbit coupling, which nothing else has, and a glass's lie in the tails of its bands. Against 10 measured activation energies of H₂'s reaction with dangling bonds and of the H's loss, with zero-point terms, HSE06 was 0.35 eV off on average (16% of their size). That missed our marks, but beat predicting no change between like cases. The others' mean misses were: HISS 0.36 eV (17%), r²SCAN 0.39 eV (18%). At the Si and Ge of a channel, its barriers counted from H₂ in the gas were on average 0.33 eV too low (21%), and its energies to free an H atom 0.48 eV too high (18%). Some of the measured barriers count from H₂ dissolved in the oxide, which could move that first error by 0.1 eV (6%) either way. Those are all in Si, SiGe, SiC or SiO₂, and no other material's, passivant's or step's energy was checked. r²SCAN's anharmonic X–H stretches were on average 2.6% from 12 measured ones, some of them on free surfaces. That failed our check, as it did no better between like cases than predicting no change. Against 10 measured levels of dangling bonds at Si and SiC under SiO₂, HSE06 was 0.58 eV off on average (28% of the gap). That failed our check, as it did no better between like cases than predicting no change. On Si its +1/0 levels were on average 0.31 eV too low (28%), and its 0/−1 levels 0.13 eV too high (12%). On SiC those of a C adatom over a second-layer C, which may not be the measured centre, were 2.01 eV too high (62%). Against 46 measured levels of main-group defects in bulk crystals, placed in the middle of such stacks' channels, HSE06 gave a value for 43, and was 0.13 eV off on average (7% of the gap). That missed our marks, but beat predicting no change between like cases. Against 24 measured levels of transition metals placed likewise, HSE06 was 0.18 eV off on average (13% of the gap). That passed our check. Against 9 measured levels in insulators, which are less surely assigned, HSE06 gave a value for 7, and was 0.54 eV off on average (8% of the insulator's calculated gap), mostly too low. That missed our marks, but beat predicting no change between like cases. Against 36 measured valence offsets at insulators, HSE06 was 0.73 eV off on average (36% of their size), mostly too low. That missed our marks, but beat predicting no change between like cases. HSE06's isotropic hyperfine couplings were a median of 22% from 9 measured ones. That missed our marks, but beat predicting no change between like cases. For SiO₂ on relaxed Si₀.₅Ge₀.₅(001), the HSE06 barrier for electrons from Si₀.₅Ge₀.₅ into amorphous SiO₂, as a mean over its interfaces, is 0.82 eV (27%) under one laboratory's measurement. "], "members": [{"member": "a dangling bond on Ge, backed by two Si and one Ge, at H106, 0.9 Å into the Si₀.₅Ge₀.₅ from interface 1, relaxed Si₀.₅Ge₀.₅(001) under SiO₂", "note": "At mid-gap HSE06 has the charge −1 when bare, and 0 with the passivant. The stack was built round an H atom at this site, so a larger passivant may have less room than one that was there as the insulator grew. In HSE06 the passivant isn't only a cap, as it also bonds to other atoms: in charge +2 and +1, Si97. Such a charge's energies aren't those of one bond. With the passivant: In r²SCAN the search found a lower electronic state for charge +2, whose energy is given without a relaxation of its own. With the passivant: In HSE06's charge +2 and +1 the defect's rebonding has left Ge100 short of a bond, about 5 Å away and 1.3 Å into the Si₀.₅Ge₀.₅ from interface 1, relaxed Si₀.₅Ge₀.₅(001) under SiO₂. In charge +1 an unpaired electron is centred there. A carrier on such an atom counts as staying at the defect, but the place given and the model of the images don't follow it there. ", "HSE06": -3.32, "HISS": -3.7, "r²SCAN": -3.33}, {"member": "a dangling bond on Ge, backed by two Si and one Ge, at H107, 1.4 Å into the Si₀.₅Ge₀.₅ from interface 1, relaxed Si₀.₅Ge₀.₅(001) under SiO₂", "note": "The stack was built round an H atom at this site, so a larger passivant may have less room than one that was there as the insulator grew.", "HSE06": -3.02, "HISS": -3.27, "r²SCAN": -3.09}, {"member": "a dangling bond on Ge, backed by two Si and one Ge, at H109, 0.5 Å into the Si₀.₅Ge₀.₅ from interface 2, relaxed Si₀.₅Ge₀.₅(001) under SiO₂", "note": "At mid-gap HSE06 has the charge −1 when bare, and 0 with the passivant. The stack was built round an H atom at this site, so a larger passivant may have less room than one that was there as the insulator grew. In HSE06's charge −1 the passivant has left the defect's own atoms, and bonds to Si4. In HSE06's charge −2 the passivant has left the defect's own atoms, and bonds to Si4. With the passivant: In HSE06's charge −1 and −2 every held start rebonded, so that the defect left the site at which it was made, or spread into the glass. A level to a charge that stayed includes that rearrangement, which needn't be undone when the carrier returns. With the passivant: In HSE06's charge −1 and −2 the defect's rebonding has left Ge5 short of a bond, about 5 Å away and 0.5 Å into the Si₀.₅Ge₀.₅ from interface 2, relaxed Si₀.₅Ge₀.₅(001) under SiO₂. A carrier on such an atom counts as staying at the defect, but the place given and the model of the images don't follow it there. ", "HSE06": -3.01, "HISS": -3.4, "r²SCAN": -3.0}], "agreement": {"margin": 0.05, "all methods": {"on_each_member's_sign": {"agree": 3, "disagree": 0}, "on_each_pair's_order": {"agree": 2, "disagree": 1}}, "HISS against HSE06": {"on_each_member's_sign": {"agree": 3, "disagree": 0}, "on_each_pair's_order": {"agree": 2, "disagree": 0, "too_close_to_tell": 1}, "mean_difference": -0.34, "mean_absolute_difference_as_percent_of_the_mean_size": 10.9, "mean_absolute_difference_in_changes_between_members_as_percent_of_their_mean_size": 45.2}, "r²SCAN against HSE06": {"on_each_member's_sign": {"agree": 3, "disagree": 0}, "on_each_pair's_order": {"agree": 2, "disagree": 0, "too_close_to_tell": 1}, "mean_difference": -0.0233, "mean_absolute_difference_as_percent_of_the_mean_size": 1.0, "mean_absolute_difference_in_changes_between_members_as_percent_of_their_mean_size": 25.8}}}]}